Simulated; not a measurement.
{"film": "amorphous Ga–Zn oxide (Ga:Zn = 5:1)", "defect": "an oxygen vacancy", "series": "Oxygen vacancies in amorphous Ga–Zn oxide (Ga:Zn = 5:1), from site to site", "method": "Plane-wave PAW DFT in our DFT code, at the one k-point (¼, ¼, ¼) and at the film's own fixed lattice. r²SCAN found the structures, with the middle of a smooth cutoff at 330 eV in the searches and then at 540 eV. HSE06, DD-PBE0 and HISS are single points at those structures, at 510 eV. DD-PBE0 has 1/ε∞ = 0.309 of exact exchange, by the film's calculated ε∞, and HISS is a double range-separated hybrid. An even number of electrons was relaxed without spin, and then tested for a lower magnetic state in r²SCAN, but in the hybrids only at saddles with a narrow gap. \"HSE06, relaxed\" is no single point, but has each structure converged again in HSE06. At each charge DFT relaxed starting structures about the site, and for a full shell that stayed there a learned potential proposed more. The lowest form at the site was taken, which needn't be the lowest in the cell. Where hops were searched, it then settled, step by step, into any lower minimum that it reaches with its electrons kept, either over less than 0.2 eV or, if that minimum is no hop away, by a way no higher than its lowest hop. Values are for the settled form unless they say otherwise. A vacancy lies at that O site of the perfect film which is left over when all O are matched to those by the least movement, so it can move while trapped electrons stay on some of the same metals. An ionised one often settles at another site, and its main level then includes that move. Annealing, which wasn't done, would let an ionised one find lower sites and the glass close up further about it, and so raise its levels. A formation energy has the Fermi level at the conduction edge, counts O from ½O₂ and H from ½H₂ at rest, and has Kumagai and Oba's correction for a charge's images. A level (q/q′) is the Fermi level at which those charges tie. Levels are counted from the same method's conduction edge in the perfect cell, with its atoms at rest, so a negative one is in the gap and a positive one in the band. That edge is at Γ, from a 2×2×2 mesh. Electrons that spread over more than a quarter of the atoms are the band's, and give no value. Atoms' shares and charges, lengths and harmonic wavenumbers are r²SCAN's. A free energy adds the ideal gas and three modes for each atom that comes or goes, and no other change in the film's vibrations or edges. To see whether the glass itself had relaxed, each full shell's form was undone, with any missing O put back in the best of up to 25 holes. A form one hop away wasn't, and may include such a gain. It's the end of one of the lowest few hops, and others may end lower. In, Ga and Zn count as bonded to O within 2.65, 2.35 and 2.5 Å, and to H within 2.45, 2.2 and 2.25. A bond to O is broken or made if it passes that by 0.15 Å on both sides. Coordinates are in Å from the O, the vacant site, the H or the middle of two H.", "film's_making": "The film is modelled by 8 cubic, periodic and stoichiometric cells of 174 atoms, with no surface and no hydrogen of their own. A learned potential cooled each from a melt, at 10 K/ps from 1,900 to 700 K, at no pressure. r²SCAN relaxed the cells to zero pressure, though a cube keeps a shear stress of about 1 GPa, and aged them: it put a vacancy (neutral, and +2) or a proton at each O, or a hydride beside each metal atom, relaxed, undid that and relaxed again, and kept any form that was over 0.04 eV lower with no O–O or metal–metal bond. A wider search can still find lower ones. A sputtered or ALD film isn't made so, and its structure may differ.", "known_errors": "At 34 sites r²SCAN's search was repeated with twice the effort and another seed. Of their 60 forms, 49 kept their energy within 0.05 eV. Seven came out lower, by up to 0.4 eV (about 30% of r²SCAN's gap), and four higher, by up to 0.75. Forms in five compositions were relaxed again in cells eight times as large, in r²SCAN at the lower cutoff and with no new search. Some bare vacancies then gave their electrons to the band, and fell by 0.4 to 1.5 eV (30% of r²SCAN's gap or more), so the small cell can hold forms that a film wouldn't. They were all three neutral ones whose filled level lay within 0.3 eV of the conduction edge, three of 13 from there to 0.7, and seven of nine at +1 within 0.6, but none of 13 deeper forms. With electrons kept at the defect, 39 levels moved by 0.05 eV (root mean square; 4% of that gap), and 81 formation energies by 0.06, but 20 others, in which more than five atoms move over 0.5 Å, by 0.18 (15%). At the same structures, 16 r²SCAN levels differed in VASP by 0.04 eV, and 40 formation energies by 0.07 (root mean squares; 3 and 5% of the gap). From each method's conduction edge, 29 levels lay on average 0.57 eV higher in r²SCAN than in the RPA with G₀W₀'s edge, and 0.40 higher in HSE06 (19 and 14% of G₀W₀'s gap). DD-PBE0's and HISS's differed from the RPA's by 2 and 5% of it (root mean squares), though their gaps are 17% wider. Where the ionised vacancy barely stays at its site, how far it settles depends on the search. ", "lab_check": "We found no measured thermodynamic level or formation energy of this defect in an amorphous film, so those and their trends with composition are unchecked. In crystalline ZnO, each method makes the vacancy deep, with no stable +1 charge, as is observed. Its filled level's depth there was 32% (1.0 eV) less than its absorption peak's energy in HSE06, which misses our bar of 0.8 eV, and 9 to 11% less in DD-PBE0 and HISS. With no bar set, 53 neutral vacancies' filled levels in amorphous InGaZnO₄ were compared with the mean optical depths of states in two sorts of transistor, which were put down to vacancies only by comparison with DFT. On average HSE06's were 17 and 31% too shallow, DD-PBE0's 36 and 13% too deep, and HISS's within 15%. HSE06's gap of amorphous InGaZnO₄ is 21% under measured ones, and DD-PBE0's and HISS's are 8 to 9% over.", "cell": {"atoms": "Ga60 Zn12 O102", "side_Å": 12.86, "film's_density_g/cm³": 5.2}, "site": "cell 7, site 167 (Ga2Zn), an O that was chosen at random, apart from its cell's others", "that_O_in_the_perfect_film": {"its_metals_(and_how_many_O_each_has)": "Ga at 1.80 Å (4 O), Ga at 1.83 Å (4 O), Zn at 2.03 Å (5 O)", "Bader_charge_e": -1.33, "electron's_potential_energy_over_the_mean_at_O_eV": 0.37, "atoms_within_3.5_Å_xyz": "O 0.00 0.00 0.00; Ga -1.77 -0.33 -0.07; Ga 1.05 -1.37 0.60; Zn 1.12 1.54 0.70; O 2.35 -0.19 1.14; O 1.11 2.15 -1.22; Ga 1.56 0.64 -2.16; O -2.40 1.37 -0.16; O 1.31 -2.31 -0.95; O -1.83 -1.53 -1.54; O 0.14 -2.03 2.09; O 0.07 1.55 2.48; O 0.36 -0.58 -2.91; O -2.61 -1.23 1.29; Ga -0.19 -2.34 -2.16; Zn -2.05 2.18 -1.81"}, "cell's_gap_eV": {"r²SCAN": 2.26, "HSE06": 3.5, "DD-PBE0": 4.81, "HISS": 4.45, "HSE06, relaxed": 3.53}, "calculated_static_permittivity_in_the_correction": 11.0, "charges": [{"charge": "+2", "starting_structures": "28, of which 2 went to another place or bonding", "film's_change": {"furthest_move": "Ga by 0.73 Å", "move_over_0.5_Å": "2 Ga and 2 O", "bonds_broken": "1 Ga–O and 1 Zn–O", "bonds_made": "2 Ga–O and 1 Zn–O"}, "atoms_within_3.5_Å_xyz": "Zn 1.29 1.51 0.72; O 2.17 -0.30 0.95; Ga -2.40 -0.43 -0.07; O 0.97 1.94 -1.19; Ga 1.38 -2.01 0.79; O -2.22 1.35 -0.02; O -1.72 -1.40 -1.52; O 1.31 -2.24 -1.00; O 0.08 1.49 2.36; Ga 1.69 0.57 -2.23; O 0.09 -1.92 2.13; O 0.48 -0.64 -2.95; Ga -0.17 -2.36 -2.17; O -2.75 -1.31 1.45; Zn -2.00 2.10 -1.75", "formation_energy_eV": {"r²SCAN": 4.56, "HSE06": 4.92, "DD-PBE0": 6.12, "HISS": 6.07, "HSE06, relaxed": 4.97}, "of_which_the_images'_correction_in_r²SCAN_eV": 0.48, "a_lower_form_one_hop_away": {"hop": "the vacancy moves", "barrier_in_r²SCAN_eV": 0.82, "formation_energy_eV": {"r²SCAN": 4.21, "HSE06": 4.54, "DD-PBE0": 5.7, "HISS": 5.61, "HSE06, relaxed": 4.55}}}, {"charge": "+1", "starting_structures": "4, of which 1 gave electrons to the conduction band", "trapped_electrons": {"of_the_highest_filled_level": "Ga with 3 O has 39% (and gains 0.56 e)"}, "film's_change": {"furthest_move": "O by 0.67 Å", "move_over_0.5_Å": "2 O and 1 Ga", "bonds_broken": "1 Ga–O and 1 Zn–O", "bonds_made": "1 Ga–O and 1 Zn–O"}, "trapped_electrons'_Kohn–Sham_level_eV": {"r²SCAN": -1.18, "HSE06": -1.8, "DD-PBE0": -2.93, "HISS": -2.4, "HSE06, relaxed": -1.81}, "formation_energy_eV": {"r²SCAN": 4.58, "HSE06": 4.75, "DD-PBE0": 5.45, "HISS": 5.61, "HSE06, relaxed": 4.78}, "of_which_the_images'_correction_in_r²SCAN_eV": 0.13}, {"charge": "0", "starting_structures": "38, of which 2 gave electrons to the conduction band", "trapped_electrons": {"of_the_highest_filled_level": "Ga with 3 O has 21% (and gains 0.65 e), Ga with 3 O has 18% (and gains 0.56 e)", "closest_of_those_metals": "Ga–Ga at 2.41 Å, against 3.08 in the perfect film"}, "film's_change": {"furthest_move": "Ga by 0.42 Å"}, "atoms_within_3.5_Å_xyz": "Ga 0.71 -1.14 0.54; Ga -1.52 -0.39 0.03; Zn 1.34 1.68 0.71; O 2.19 -0.10 1.01; O 0.93 2.04 -1.19; O -2.30 1.28 -0.16; O 1.25 -2.14 -0.95; Ga 1.61 0.64 -2.22; O -1.83 -1.52 -1.52; O 0.13 1.57 2.37; O 0.12 -2.01 2.14; O 0.33 -0.52 -2.90; Ga -0.22 -2.33 -2.16; O -2.66 -1.22 1.29; Zn -1.99 2.10 -1.81", "trapped_electrons'_Kohn–Sham_level_eV": {"r²SCAN": -1.76, "HSE06": -2.55, "DD-PBE0": -3.71, "HISS": -3.22, "HSE06, relaxed": -2.55}, "formation_energy_eV": {"r²SCAN": 3.18, "HSE06": 3.02, "DD-PBE0": 3.15, "HISS": 3.43, "HSE06, relaxed": 3.02}}], "level_(+2/0)_from_the_conduction_edge_eV": {"r²SCAN": -0.69, "HSE06": -0.95, "DD-PBE0": -1.48, "HISS": -1.32, "HSE06, relaxed": -0.97}, "that_level_with_the_lower_forms_one_hop_away_eV": {"r²SCAN": -0.51, "HSE06": -0.76, "DD-PBE0": -1.28, "HISS": -1.09, "HSE06, relaxed": -0.76}, "stable_charge_at_the_conduction_edge,_before_any_hop": {"r²SCAN": "0", "HSE06": "0", "DD-PBE0": "0", "HISS": "0", "HSE06, relaxed": "0"}, "those_methods_agree_on_it": true, "levels_with_every_charge_at_the_chosen_site_eV": {"(+2/+1)": {"r²SCAN": 0.02, "HSE06": -0.16, "DD-PBE0": -0.67, "HISS": -0.46, "HSE06, relaxed": -0.19}, "(+1/0)": {"r²SCAN": -1.39, "HSE06": -1.73, "DD-PBE0": -2.29, "HISS": -2.18, "HSE06, relaxed": -1.76}}, "correlation_energy_U_there,_the_second_electron's_level_less_the_first's_eV": {"r²SCAN": -1.41, "HSE06": -1.57, "DD-PBE0": -1.62, "HISS": -1.72, "HSE06, relaxed": -1.57}, "note_on_the_runs": "A run of rough relaxations has up to four, with the time of all and the steps of the longest.", "run_times": ["rough r²SCAN relaxations of a search, in our DFT code, 30 runs (173 to 174 atoms): 52 to 1,094 s each on 4 vCPUs (AMD EPYC, Intel Xeon).", "relaxations with a learned potential, and not DFT, 2 runs (173 atoms): 6 s each on one shared H100.", "r²SCAN relaxation and single point, in our DFT code, 4 runs (173 to 174 atoms): 319 to 787 s each on 8 vCPUs (Intel Xeon).", "single points in HSE06, DD-PBE0, HISS, with the search for lower states, in our DFT code, 4 runs (173 to 174 atoms): 37 to 84 s each on one H100.", "HSE06 relaxation and single point, in our DFT code, 4 runs (173 to 174 atoms): 20 to 48 s each on one H100.", "the molecule O₂ in each method, in our DFT code (2 atoms): 44 s on one H200.", "r²SCAN force constants by finite differences, in our DFT code (174 atoms): 203 s on 8 vCPUs (AMD EPYC).", "single points in r²SCAN, HSE06, DD-PBE0, HISS, with the search for lower states, in our DFT code (174 atoms): 127 s on one H100.", "single points in HSE06, with the search for lower states, in our DFT code (174 atoms): 41 s on one H100."]}